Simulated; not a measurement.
{"formula": "Bi4MgO9", "space_group": "P2/c", "property": "lattice thermal conductivity", "of": {"temperature_K": 600}, "method": {"name": "the phonons' Boltzmann equation with three-phonon, four-phonon and isotope scattering, and wave-like tunnelling between branches, on forces from r²SCAN", "program": "The DFT code, phono3py 4.13 and FourPhonon 1.3, with our own scripts for the force constants", "known_error": "In our tests near 300 K, some in PBEsol, crystals that were too anharmonic for this method or had imaginary modes came out at 0.3 to 4 times the measured value."}, "notes": ["The crystal is taken as perfectly ordered, and any mixing of its elements on one kind of site, as in a solid solution, would usually lower the conductivity, and greatly if their masses differ widely.", "An element's sites are numbered in the order in which the structure lists them.", "Wavevectors q are in the reciprocal axes of the conventional cell.", "The vibrations are calculated without spin–orbit coupling, which can shift them with such heavy atoms.", "The remaining notes are on the crystal's structure and ground state.", "The gap in r²SCAN is typically 20 to 30% too narrow, by our tests."], "caution": "Some of these results are doubtful; see the notes after them.", "values": {"conductivity_W_per_m_K": null}, "structure": {"cell": {"a": 8.258, "b": 5.659, "c": 11.153, "beta": 130.19}, "sites": [["Bi", "4g", 0.2007, 0.1928, 0.0534], ["Bi", "4g", 0.3741, 0.2682, 0.8515], ["Mg", "2e", 0, 0.2687, 0.25], ["O", "2f", 0.5, 0.0618, 0.25], ["O", "4g", 0.1282, 0.1391, 0.6141], ["O", "4g", 0.1875, 0.3842, 0.2022], ["O", "4g", 0.2405, 0.0095, 0.4132], ["O", "4g", 0.2566, 0.4631, 0.9566]], "relaxed_in": "r²SCAN", "starting_structure": "a calculated one from the Materials Project"}, "ground_state": {"method": "r²SCAN", "program": "dft", "energy_above_hull_meV_per_atom": 68, "magnetic_order": "none"}, "notes_on_the_results": {"notes": ["The conductivity isn't settled, since at 600 K the calculated widths of its phonons are on average 24.3% of their frequencies, counting none as over 100%, and we trust this perturbation theory only up to 8%. Without four-phonon scattering, whose calculated rates are unsure once they are so high, the mean width would be 12.7%. The fitted force constants give no imaginary phonon.", "The solution itself came to 0.80 W/(m K), as a mean over directions. That and the figures below may be far off, and count as no values. In our tests, crystals that were too anharmonic mostly came out at 0.4 to 0.9 times their measured conductivities, but CuI at 4 times. The force constants were fitted to the forces in 70 randomly displaced supercells, with Born charges found by perturbation theory with r²SCAN.", "By direction, the solution came to 0.79 W/(m K) along a, 0.79 along b and 0.82 along c.", "The heat capacity is 2.75 MJ/(m³ K). In displacements as large as classical thermal motion's, the cubic forces are 22% of the harmonic ones. The strongest bonds set that figure, which says little of a loosely held atom. Over all the modes, most of which carry little heat, the phonons' widths are on average 24.3% of their frequencies, and would be 12.7% without four-phonon scattering. Four-phonon collisions make 39% of the scattering of those that carry the heat.", "Half of the heat is carried by phonons below 66 cm⁻¹, and nine tenths below 504, in a spectrum that reaches 667. Half is carried by free paths of over 0.39 nm, in modes that hold 3.1% of the heat capacity. Half is carried by phonons that are faster than 1.6 km/s, and half by those that live longer than 0.29 ps. These medians follow whichever modes still carry the heat, so more scattering can raise them.", "By frequency, in steps of 100 cm⁻¹ from zero, the shares of the heat are 58, 8, 9, 7, 9 and 6%, with 4% above 600. By branch, counted from the lowest at each wavevector, the first 6 carry 11, 21, 12, 2, 3 and 1%, and the other 78 together 50%.", "These are the 8 modes with the largest shares of the heat on this mesh of 225 wavevectors, each with its number of equivalent wavevectors, its frequency, speed and lifetime, and their joint share: branch 2 at q = (1/5, 0, −1/5), ×2, 18 cm⁻¹, 2.5 km/s, 8.0 ps, 5.5%; branch 1 at q = (1/5, 0, −1/5), ×2, 18 cm⁻¹, 2.2 km/s, 6.4 ps, 3.5%; branch 3 at q = (1/5, 1/9, −1/5), ×4, 41 cm⁻¹, 3.4 km/s, 1.7 ps, 3.5%; branch 3 at q = (1/5, 0, −1/5), ×2, 32 cm⁻¹, 4.0 km/s, 1.9 ps, 3.5%; branch 2 at q = (0, 1/9, 0), ×2, 16 cm⁻¹, 2.4 km/s, 5.4 ps, 2.5%; branch 2 at q = (0, 1/9, 1/5), ×4, 23 cm⁻¹, 2.2 km/s, 2.0 ps, 1.6%; branch 3 at q = (0, 0, 1/5), ×2, 32 cm⁻¹, 4.1 km/s, 0.72 ps, 1.3%; branch 2 at q = (0, 0, 1/5), ×2, 18 cm⁻¹, 2.3 km/s, 2.3 ps, 1.3%. The modes nearest Γ also stand for the longer waves that the mesh misses, so their shares, and those of the lowest frequencies, depend on the mesh. The four-phonon rates are sampled at random, so the lifetime and share of a mode that is scattered mostly that way can be far off.", "It would be 18% higher without four-phonon scattering, the same with one isotope of each element, and the same by relaxation times, which treat every collision as resisting the flow. Tunnelling between modes gives 79% of it, or 0.63 W/(m K), which is left out of the shares of the heat above. Our own correction for the longest sound waves, which phono3py's mesh samples poorly, gives 3% of the conductivity. In grains of 100 nm, whose walls scatter every phonon, it is 0.80 W/(m K), or 100% as much. That includes 0.63 W/(m K) of tunnelling, which was calculated again with the walls' scattering added to the modes' widths. Of the heat in those grains, tunnelling aside, half is carried below 73 cm⁻¹ and nine tenths below 530, and the lowest three branches carry 42%. With tunnelling, the conductivity within such a grain is 0.78 W/(m K) along a, 0.79 along b and 0.82 along c. Tunnelling isn't calculated again for the mean values without four-phonon scattering and with one isotope of each element, but is held at 0.63 W/(m K).", "By the fitted force constants, the lowest optical mode at Γ is 54 cm⁻¹, with 76% of its kinetic energy on Bi (70% on Bi2) and 23% on O; and the lowest mode of the waves that double the cell, at q = (1/2, 1/2, 0), is 30 cm⁻¹, with 80% of its kinetic energy on Bi (63% on Bi2 and 17% on Bi1) and 18% on O. Under 40 cm⁻¹ the fit can be off by tens of cm⁻¹, and can hide a weak instability. A mode can be low because its atoms are heavy, so these shares needn't show which atom is held most loosely.", "At 600 K its phonons are strongly damped. Heat then also shifts their frequencies, which is left out, and can change the value by a third or more.", "A separate calculation of its harmonic spectrum, by frozen waves, found no imaginary mode at its own wavevectors."]}, "run_times": {"this_property": ["Drawing of randomly displaced supercells: 5 s on 4 vCPUs (AMD EPYC).", "r²SCAN single point, 72 runs: from 29 s (112 atoms, 3 k-points) to 11 min (140 atoms, 2×2×2 k-mesh) on 4 vCPUs, summing to 2.1 h.", "r²SCAN single point (84 atoms, 18 k-points): 4 s on one H100 GPU.", "r²SCAN single point (84 atoms, 18 k-points): 58 s on 16 vCPUs (AMD EPYC).", "r²SCAN DFPT permittivity and Born charges with their ground state (28 atoms, 48 k-points, further k-points of its own for the field's response): 4 s on one H100 GPU.", "phono3py and FourPhonon, phonon Boltzmann transport with three-phonon scattering and randomly sampled four-phonon processes, after a fit of force constants to given forces (28 atoms, 225 three-phonon q-points): 9.2 min on 16 vCPUs (Intel Xeon).", "Together these used 11 vCPU-hours and 8 s of an H100."]}}